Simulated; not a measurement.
{"formula": "Zr6O", "space_group": "P-31c", "property": "relaxed structure and formation energy", "method": {"name": "r²SCAN", "program": "our DFT code", "known_error": "On alloys and other crystals with few anions or none in our tests, it missed measured formation enthalpies by 0.05 eV per atom and volumes by 1.5% on average. Its competing phases and elements may have used any of our builds. Put on one zero, their energies agreed within 0.13 meV per atom in nine of ten, but about one magnetic run in fifty ended in another state."}, "notes": ["A learned potential took the relaxation's first steps, and DFT finished it. No distortion of lower symmetry was looked for, except any that an order of spins or orbitals brings, so the crystal may be unstable against one.", "The hull is built from a list of measured and predicted phases of these elements, in the same method. Most of those were relaxed by a learned potential and then loosely by DFT, which in a few left the potential's cell as it was.", "In our tests the cohesive energies of 22 transition metals missed by 0.4 eV per atom on average, and a compound carries its elements' errors in proportion.", "The states at the Fermi level are averaged over about 0.1 eV.", "The formation energy is relative to ω-Zr (lower in r²SCAN than its usual form) and O₂ molecules."], "structure": {"cell": {"a": 5.648, "c": 10.356}, "sites": [["Zr", "12i", 0.005, 0.3372, 0.1222], ["O", "2c", "1/3", "2/3", 0.25]], "relaxed_in": "r²SCAN", "before_relaxation": {"source": "a guess, made by putting other elements into another crystal's structure, and relaxing or resizing it with learned potentials", "space_group": "P-31c", "cell": {"a": 5.672, "c": 10.365}, "sites": [["Zr", "12i", 0.0045, 0.3374, 0.1227], ["O", "2c", "1/3", "2/3", 0.25]]}}, "values": {"formation_energy_eV_per_atom": -0.875, "energy_above_hull_meV_per_atom": 0, "cohesive_energy_eV_per_atom": 6.16, "band_gap_eV": 0.0, "states_at_fermi_level_per_eV_per_atom": 0.43, "unenhanced_sommerfeld_coefficient_mJ_per_K2_per_mol_of_atoms": 1.02, "density_g_per_cm3": 6.54, "volume_Å3_per_atom": 20.43, "magnetic_order": "none", "dimensions_of_bonding": 3, "is_polar": false, "nearest_neighbours_Å": {"Zr–O": 2.28}, "neighbours": {"Zr": "1 O at 2.28 Å and 12 Zr at 3.15 to 3.29 Å", "O": "6 Zr at 2.28 Å [OZr₆ octahedron]"}, "lowest_mixture_of_other_formulas": [{"formula": "Zr4O", "space_group": "R-3", "share_of_atoms": 0.714, "formation_energy_eV_per_atom": -1.219, "structure_is_from": "the Materials Project"}, {"formula": "Zr", "share_of_atoms": 0.286}], "energy_above_that_mixture_meV_per_atom": -4}, "notes_on_the_results": {"notes": ["An estimate puts this formula's other structure higher. It rests on a stored DFT result in VASP's r²SCAN, shifted by a fit to the scale of our DFT code's r²SCAN. Only the shift depends on a structure that a learned potential relaxed. The nearest is in space group P-31m, and is estimated to lie about 15 meV per atom higher.", "The relaxed crystal is itself among the listed phases, one built by analogy with a form of Ti₆O.", "No lower state came from starting with parallel spins."]}, "run_times": {"relaxation_and_ground_state": ["The learned potential PET-MAD, first guess at the structure, which DFT may not use (14 atoms): 12 s on 4 vCPUs (AMD EPYC).", "Our DFT code, r²SCAN single point, 4 runs (14 atoms): from 11 s (150 k-points, light settings) to 21 s (150 k-points, spin-polarised, light settings) on 4 vCPUs (AMD EPYC), summing to 66 s.", "Our DFT code, r²SCAN single point (14 atoms, 405 k-points): 8 s on 16 vCPUs (AMD EPYC).", "Our DFT code, r²SCAN relaxation (14 atoms, 196 k-points, 4 steps): 10 s on 16 vCPUs (AMD EPYC).", "Our DFT code, r²SCAN single point with band energies (14 atoms, 196 k-points, bands at 123 k-points): 15 s on 16 vCPUs (AMD EPYC).", "Together these used 14 vCPU-minutes."]}}